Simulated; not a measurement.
{"formula": "Mg3NiAl3Si2", "space_group": "P-62m", "property": "plasma frequency and Fermi velocity", "method": {"name": "r²SCAN", "program": "The DFT code and BoltzTraP2 26.3.1", "known_error": "In our tests on 28 metals, its plasma frequencies missed the measured ones by 13% in the median and were mostly too high, most of all in the magnets Fe and FeSn, at 1.7 and 2.6 times the measured."}, "notes": ["BoltzTraP2 interpolated the bands from 312 irreducible k-points. The sums over the Fermi surface are at 300 K, without spin–orbit coupling. The plasma frequency is Drude's, unscreened. All electrons are taken to have one mean free path λ, which isn't calculated. Correlations that make electrons heavier are left out."], "values": {"plasma_frequency_eV": 4.38, "rms_fermi_velocity_1e5_m_per_s": 8.21, "resistivity_times_mean_free_path_1e-16_ohm_m2": 22.2, "lowest_plasma_frequency_eV": 3.67, "highest_plasma_frequency_eV": 5.54, "resistivity_times_mean_free_path_along_best_axis_1e-16_ohm_m2": 15.3, "resistivity_times_mean_free_path_along_worst_axis_1e-16_ohm_m2": 28.7}, "structure": {"cell": {"a": 6.639, "c": 3.872}, "sites": [["Mg", "3f", 0.3976, 0, 0], ["Ni", "1a", 0, 0, 0], ["Al", "3g", 0.7599, 0, 0.5], ["Si", "2d", "1/3", "2/3", 0.5]], "relaxed_in": "r²SCAN", "starting_structure": "a calculated one from the Alexandria database"}, "ground_state": {"method": "r²SCAN", "program": "dft", "energy_above_hull_meV_per_atom": 51, "magnetic_order": "none"}, "notes_on_the_results": {"notes": ["The plasma frequency is 3.67 eV in the ab plane and 5.54 along c, with a root mean square of 4.38. On their own k-mesh, these sums have 0.18 states per eV and atom at the Fermi level.", "The resistivity times λ is 28.7 × 10⁻¹⁶ Ω m² in the ab plane and 15.3 along c, with a harmonic mean of 22.2."]}, "run_times": {"this_property": ["r²SCAN single point with band energies, 2 runs (9 atoms, 360 k-points): 13 s (bands at 56 k-points) and 16 s (bands at 126 k-points) on 4 vCPUs (AMD EPYC).", "r²SCAN single point with band energies, 3 runs (9 atoms, 360 k-points): from 7 s (bands at 312 k-points) to 12 s (bands at 320 k-points) on 16 vCPUs (AMD EPYC), summing to 28 s.", "BoltzTraP2, band interpolation and Boltzmann transport, 3 runs (9 atoms, 6 bands): from 11 s (56 irreducible k-points) to 13 s (312 irreducible k-points) on 4 vCPUs (AMD EPYC), summing to 35 s.", "Together these used 12 vCPU-minutes."]}}